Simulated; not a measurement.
{"formula": "InSn2Bi", "space_group": "R3m", "property": "band gap", "method": {"name": "HSE06, without phonons or spin–orbit coupling, but for the values that name the coupling", "program": "dft", "known_error": "In our tests HSE06 closed several narrow gaps, of up to 0.3 eV, and an optical one of 0.75 eV. A zero can also be false where the real crystal has a lower symmetry."}, "structure": {"cell": {"a": 4.471, "c": 21.042}, "sites": [["In", "3a", 0, 0, 0], ["Sn", "3a", 0, 0, 0.2505], ["Sn", "3a", 0, 0, 0.4082], ["Bi", "3a", 0, 0, 0.8299]], "relaxed_in": "r²SCAN+rVV10", "starting_structure": "a calculated one from the Alexandria database"}, "values": {"band_gap_eV": 0.0, "band_gap_with_spin_orbit_eV": 0.0}, "ground_state": {"method": "r²SCAN+rVV10", "program": "dft", "energy_above_hull_meV_per_atom": 127, "band_gap_eV": 0.0, "band_gap_with_spin_orbit_eV": 0.0, "magnetic_order": "none"}, "notes_on_the_results": {"notes": ["When HSE06 is made self-consistent with spin–orbit coupling, there is still no gap."]}, "run_times": {"this_property": ["HSE06 single point with band energies (4 atoms, 108 k-points, bands at 7 k-points): 21 s on 16 vCPUs (Intel Xeon).", "r²SCAN+SOC single point with band energies (4 atoms, 256 k-points, with a search for the band edges over many further k-points): 10 s on 16 vCPUs (Intel Xeon).", "HSE06+SOC single point with band energies (4 atoms, 108 k-points, bands at 3 k-points): 3.9 min on 16 vCPUs (Intel Xeon).", "r²SCAN single point, 2 runs (4 atoms): 3 s (108 k-points) and 15 s (2,048 k-points) on 4 vCPUs (AMD EPYC).", "r²SCAN single point with band energies (4 atoms, 392 k-points, bands at 213 k-points): 11 s on 4 vCPUs (AMD EPYC).", "Together these used 73 vCPU-minutes."]}}